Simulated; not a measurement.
{"formula": "La4PdPt3", "space_group": "Pmm2", "property": "plasma frequency and Fermi velocity", "method": {"name": "r²SCAN", "program": "The DFT code and BoltzTraP2 26.3.1", "known_error": "In our tests on 28 metals, its plasma frequencies missed the measured ones by 13% in the median and were mostly too high, most of all in the magnets Fe and FeSn, at 1.7 and 2.6 times the measured."}, "notes": ["BoltzTraP2 interpolated the bands from 456 irreducible k-points. The sums over the Fermi surface are at 300 K, without spin–orbit coupling. The plasma frequency is Drude's, unscreened. All electrons are taken to have one mean free path λ, which isn't calculated. Correlations that make electrons heavier are left out."], "values": {"plasma_frequency_eV": 4.78, "rms_fermi_velocity_1e5_m_per_s": 5.55, "resistivity_times_mean_free_path_1e-16_ohm_m2": 12.5, "lowest_plasma_frequency_eV": 3.84, "highest_plasma_frequency_eV": 5.56, "resistivity_times_mean_free_path_along_best_axis_1e-16_ohm_m2": 9.28, "resistivity_times_mean_free_path_along_worst_axis_1e-16_ohm_m2": 19.9}, "structure": {"cell": {"a": 3.984, "b": 4.557, "c": 11.175}, "sites": [["La", "1a", 0, 0, 0], ["La", "1b", 0, 0.5, 0.2681], ["La", "1c", 0.5, 0, 0.4951], ["La", "1d", 0.5, 0.5, 0.767], ["Pd", "1a", 0, 0, 0.721], ["Pt", "1b", 0, 0.5, 0.5434], ["Pt", "1c", 0.5, 0, 0.2248], ["Pt", "1d", 0.5, 0.5, 0.0389]], "relaxed_in": "r²SCAN", "starting_structure": "a calculated one from the Alexandria database"}, "ground_state": {"method": "r²SCAN", "program": "dft", "energy_above_hull_meV_per_atom": 0, "magnetic_order": "none"}, "notes_on_the_results": {"notes": ["The plasma frequency is 5.56 eV along b, 4.79 along a and 3.84 along c, with a root mean square of 4.78. On their own k-mesh, these sums have 0.72 states per eV and atom at the Fermi level.", "The resistivity times λ is 9.28 × 10⁻¹⁶ Ω m² along b, 12.2 along a and 19.9 along c, with a harmonic mean of 12.5."]}, "run_times": {"this_property": ["r²SCAN single point with band energies (8 atoms, 240 k-points, bands at 72 k-points): 54 s on 4 vCPUs (AMD EPYC).", "r²SCAN single point with band energies, 4 runs (8 atoms, 240 k-points): from 21 s (bands at 195 k-points) to 35 s (bands at 320 k-points) on 16 vCPUs (AMD EPYC), summing to 1.9 min.", "BoltzTraP2, band interpolation and Boltzmann transport, 3 runs (8 atoms): from 6 s (8 bands, 456 irreducible k-points) to 8 s (8 bands, 195 irreducible k-points) on 4 vCPUs (AMD EPYC), summing to 22 s.", "Together these used 36 vCPU-minutes."]}}